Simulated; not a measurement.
{"title": "the first reaction of H• near the Si–Ge back bond of (*Ge)(*Si)(*SiH)SiH, on Si(100)-(2×1), with one H on each dimer atom", "sort": "an etchant's first reaction at a bond", "process": "chemical etching, by neutral molecules or atoms in a vacuum, with no ions, light or solvent", "equation": "the surface + H(g) → H (on the site's own Si49), with the surface's Ge48–Si49 (the named bond) parted", "notation": "A star marks an atom that is bound to the rest of the solid, a dot a dangling bond, and (g) one molecule or atom in the gas.", "surface": "Si(100)-(2×1), with one H on each dimer atom. Ge took the place of one of the Si atoms that bind the reacting atom to the solid.", "molecules": ["H, hydrogen atom"], "method": {"slab": "The slab was cut from the bulk crystal, with 7 atomic layers and an H-capped back. The lowest 2 layers and their H are held. For this record DFT relaxed all but the 32 held atoms of the slab's 80 (GeSi₅₅H₂₄), in a periodic cell of 10.87 by 10.87 Å at 90° (1.18 nm²) that is 25 Å high.", "dft": "Plane-wave PAW DFT, with a cutoff of 510 eV (around which the plane waves fade out), a 2×2 mesh of k-points shifted from Γ by 0.5 and 0.5 of a step, Gaussian smearing of 0.01 eV and a dipole correction. Each gas is one molecule in a box, at the same cutoff. Structures were converged on r²SCAN+rVV10's own forces, to 0.03 eV/Å unless a doubt says otherwise, by our optimiser, in which a learned potential only chooses the next point. Each energy is then a single point with a search for lower electronic states, magnetic ones included. The values in HSE06-D3(BJ), rev-vdW-DF2 and RPBE are such single points on r²SCAN+rVV10's structures, and not those methods' own minima or saddles. RPBE has no dispersion term, so can put a state that dispersion binds, as it does a large adsorbed molecule, far too high.", "search": "Paths were searched with the potential PET-MAD (PET-MAD-S 1.6, learned from r²SCAN without spin), with D3(BJ) added. From 2 choices of reacting atoms it relaxed 80 poses with the bonds half made, tried to climb from 4 of them to saddles, and drove the bonds from 10 other starts, and found 6 paths, repeats included. The choices were of these sorts: at the reacting atom; at its neighbour. One of the lowest paths was then tried in DFT. A lower path, or another reaction altogether, may exist. Any barrier between the gas and the path's start wasn't searched for in DFT. Beside those counts, a second search from 24 new starts, with another learned potential, offered DFT no further path. Paths that begin after some other reaction were refused.", "clusters": "A value “on a cluster” is the slab's in HSE06-D3(BJ), plus the named method's less HSE06-D3(BJ)'s on H17GeSi8, which is cut from each structure around the reacting atoms, with H on its 12 cut bonds. A gas is its own cluster. Those runs are the DFT code's, all-electron and scalar-relativistic, with the functionals in x2c-TZVPPall with added diffuse functions, and with no counterpoise correction. CCSD(T) is on restricted Hartree–Fock orbitals, with a frozen core and frozen natural orbitals, in x2c-TZVPPall, and MP2 adds the step to x2c-QZVPPall with diffuse functions, without extrapolating. Whatever the cluster leaves out, such as most of a molecule's binding by dispersion, stays the hybrid's. As a test of the cut, the change from r²SCAN+rVV10 to HSE06-D3(BJ) in the reaction energy differs by 0.00 eV between cluster and slab, or 0% of that value.", "zero_point_terms": "They are harmonic, from the vibrations of 7 atoms at and around the reacting bonds, with all the others held.", "warnings": "The optimiser's points go through the program's interface for dynamics, which can warn of a trajectory's energy whenever the search jumps to an unrelated structure. A real change of electronic state at a given structure shows against its single point, and is then listed as a doubt."}, "known_errors": ["For five abstractions of H from silanes and germane by H or Br atoms in the gas, whose measured activation energies are 0.03 to 0.22 eV, r²SCAN+rVV10 and HSE06-D3(BJ) gave no barrier, and CCSD(T) on r²SCAN+rVV10's paths was 67% too low, so all missed our mark. The highest step of one atom's removal didn't predict the measured activation energies of eight whole etches of Si and SiO₂, and missed our mark. Three of those, all by halogens or their atoms, had a stage for which no path to a stable product was found, and the other five were off by 0.8 eV on average (about 80%).", "In a random 44 steps with a whole barrier, a harder search from another seed moved that by a mean 0.04 eV (3%), and lowered no highest saddle by over 0.05 eV, but in two it found only a barrier 0.3 or 0.5 eV (5 or 48%) higher. Of eight with a partial or stray path, it lowered one by 1.05 eV (75% of those barriers' mean). Of 11 with no barrier, it gave a saddle in one. ", "Energies are electronic ones, extrapolated to no smearing, with no zero-point, thermal or entropy terms and no spin–orbit coupling. They hold for this slab and coverage, and the slab's size wasn't varied for this case.", "Only this bond was searched, so the etchant may react more easily at another. "], "doubts": ["Semilocal DFT spreads an unpaired electron too widely, which usually lowers a radical's barriers, and can remove them.", "This is the flat monohydride, whereas a wafer that was last cleaned in HF is rougher and richer in H.", "Some of these results are doubtful; see the notes after them."], "reacting_bonds": {"mechanism_searched": "A search for the cleavage of just this bond found no path from the whole etchant and surface. So this one asked only for the radical's binding to either of its atoms, and the equation tells what followed. A further try then did find a path for that cleavage, which has a record of its own.", "how_the_search_began": "at the reacting atom", "bonds_to_form": ["Si49–H81"]}, "outcome": "No barrier was found along this path. DFT followed it downhill to the reacted state. It starts 0.07 eV below the reactants apart, with the gas's nearest atom 2.4 Å from one of the surface's.", "values": [{"quantity": "barrier from the path's start to its end", "definition": "No saddle was found, in r²SCAN+rVV10. The other methods didn't test that.", "eV": {"r²SCAN+rVV10": 0.0}}, {"quantity": "reaction energy", "definition": "The energy of the path's end less that of the reactants apart. It's negative where the step releases energy. The product is the minimum in which this path ends, and may not be the lowest.", "eV": {"r²SCAN+rVV10": -1.13, "CCSD(T) on a cluster": -1.04, "HSE06-D3(BJ)": -1.04, "rev-vdW-DF2": -1.24, "RPBE": -1.03, "ωB97M-V on a cluster": -1.14}, "agreement": "The slab's 3 methods with dispersion agree on the sign, and span 0.20 eV, or 18% of r²SCAN+rVV10's value. RPBE, without dispersion, has the same sign as r²SCAN+rVV10.", "zero_point_term_to_add_eV": {"r²SCAN+rVV10": 0.2}}], "states": {"about": "All of these are r²SCAN+rVV10's, unless a key names another method. An atom's number is its place in the cell, and a bonded neighbour is any atom within about 1.3 times the sum of the covalent radii, which at a saddle can be a mere contact. Energies count from the surface before the step, with any arriving gas far away. Stiff vibrations are the harmonic ones above 1300 cm⁻¹, of the atoms around the reacting bonds alone. Bader's charges are left out where their basins were doubtful, and on a slab with covalent bonds between like atoms, where their signs can mislead. Löwdin's are on another scale, and are too positive by the electrons that their orbitals miss, as their mean shows. Atoms' moments are Hirshfeld's. A slab's gap and edges are those of the whole thin slab at its k-points, surface states and underside included, so they aren't the material's own. Those points omit Γ, so they can overstate even the slab's gap, and serve only to compare states. The dipole is the whole cell's, and is positive where its positive end is on top.", "in_order": [{"state": "the surface before the step", "is": "a minimum", "stiff_vibrations_per_cm": [2155, 2162], "bonded_neighbours_Å": {"Si49": "H73 1.49, Si41 2.35, Si52 2.41, Ge48 2.39"}, "loewdin_charges_e": {"Si49": 0.18, "mean of all atoms": 0.04}, "gap_eV": {"r²SCAN+rVV10": 1.68, "HSE06-D3(BJ)": 2.11}, "band_edges_from_the_vacuum_eV": {"r²SCAN+rVV10": {"highest_filled": -5.23, "lowest_empty": -3.54}, "HSE06-D3(BJ)": {"highest_filled": -5.47, "lowest_empty": -3.36}}, "dipole_e_Å": 0.04}, {"state": "the arriving gas", "is": "an atom of H", "bonded_neighbours_Å": {"H81": "none"}, "loewdin_charges_e": {"H81": 0.0, "mean of all atoms": 0.0}, "moments_muB": {"molecule": 1.0, "H81": 1.0}}, {"state": "the path's start", "is": "no minimum, but the point from which DFT's free relaxation began, as the potential's search placed it", "energy_eV": -0.07, "lengths_Å": {"Si49–H81": 3.35}}, {"state": "the path's end", "is": "a minimum", "energy_eV": -1.13, "lengths_Å": {"Si49–H81": 1.5}, "stiff_vibrations_per_cm": [2107, 2150, 2180], "bonded_neighbours_Å": {"Si49": "H73 1.49, H81 1.50, Si52 2.39, Si41 2.39", "H81": "Si49 1.50"}, "loewdin_charges_e": {"Si49": 0.26, "H81": -0.07, "mean of all atoms": 0.04}, "moments_muB": {"cell": 1.0, "Ge48": 0.46}, "gap_eV": {"r²SCAN+rVV10": 0.74, "HSE06-D3(BJ)": 1.08}, "dipole_e_Å": 0.01, "other_bonds_since_the_reactants": "Ge48–Si49 parted"}]}, "structures": {"about": "Positions in Å of the reacting groups and the atoms that hold them, with the vacuum along +z. The minima and saddles are r²SCAN+rVV10's. The slab is periodic in its plane, so two bonded atoms may be printed a cell apart.", "the path's start": "Si41 4.16 6.72 13.73; Ge48 1.42 4.01 13.75; Si49 3.26 4.94 14.97; Si52 4.94 3.22 14.95; H73 2.89 5.32 16.37; H81 4.61 5.72 17.93", "the path's end": "Si41 4.16 6.67 13.80; Ge48 1.34 3.99 13.65; Si49 3.81 5.08 15.55; Si52 5.07 3.13 15.01; H73 2.46 4.87 16.14; H81 4.62 5.64 16.68"}, "notes_on_the_results": {"doubts": ["By the path's end, Ge48–Si49 parted too. The search didn't ask for that, and the energies include it."]}, "run_times": ["r²SCAN+rVV10 relaxation, with the learned potential PET-MAD choosing the steps, 8 runs (80 to 81 atoms): 42 to 394 s each on 16 vCPUs (AMD EPYC, AMD EPYC 9755, Intel Xeon).", "r²SCAN+rVV10 single point, with a search for lower electronic states, 12 runs (80 to 81 atoms): 53 to 399 s each on 16 vCPUs (AMD EPYC, Intel Xeon).", "search for the step's paths with the learned potential PET-MAD and D3(BJ), 2 runs (81 atoms): 262 to 2,850 s each on 16 vCPUs (AMD EPYC).", "starts for a second search with the learned potential PET-MAD and D3(BJ), 2 runs (81 atoms): 101 to 147 s each on 8 vCPUs (AMD EPYC).", "searches for saddles and their ends with a learned potential, and not DFT, 2 runs (81 atoms): 15 to 45 s each on one shared H100.", "search for the lowest product with the learned potential PET-MAD and D3(BJ) (81 atoms): 186 s on 16 vCPUs (AMD EPYC).", "r²SCAN+rVV10 relaxation of a molecule in the DFT code, with the learned potential PET-MAD choosing the steps (1 atoms): 36 s on 8 vCPUs (AMD EPYC).", "r²SCAN+rVV10 single point of a molecule in the DFT code, with a search for lower electronic states (1 atoms): 39 s on 8 vCPUs (AMD EPYC).", "rev-vdW-DF2 single point of a molecule in the DFT code, with a search for lower electronic states (1 atoms): 11 s on 8 vCPUs (AMD EPYC).", "RPBE single point of a molecule in the DFT code, with a search for lower electronic states (1 atoms): 8 s on 8 vCPUs (AMD EPYC).", "HSE06-D3(BJ) single point of a molecule in the DFT code, with a search for lower electronic states (1 atoms): 8 s on 8 vCPUs (AMD EPYC).", "rev-vdW-DF2 single point, with a search for lower electronic states, 5 runs (80 to 81 atoms): 27 to 162 s each on 16 vCPUs (AMD EPYC, Intel Xeon).", "RPBE single point, with a search for lower electronic states, 5 runs (80 to 81 atoms): 37 to 64 s each on 16 vCPUs (AMD EPYC, Intel Xeon).", "HSE06-D3(BJ) single point, with a search for lower electronic states, 3 runs (80 to 81 atoms): 285 to 700 s each on 16 vCPUs (AMD EPYC, Intel Xeon).", "r²SCAN+rVV10 force constants by finite differences in the DFT code, 6 runs (80 to 81 atoms): 180 to 982 s each on 16 vCPUs (AMD EPYC, Intel Xeon).", "r²SCAN+rVV10 force constants by finite differences in the DFT code (1 atoms): 29 s on 8 vCPUs (AMD EPYC).", "r²SCAN+rVV10 search for saddles and their ends in the DFT code, with the learned potential PET-MAD choosing the steps (81 atoms): 344 s on 16 vCPUs (AMD EPYC).", "HSE06-D3(BJ) single point, with a search for lower electronic states, 2 runs (80 to 81 atoms): 15 to 27 s each on one H200.", "single points of a molecule or a capped cluster in HSE06-D3(BJ), ωB97M-V, r²SCAN+rVV10, in a triple-zeta basis, in the DFT code, 4 runs (1 to 26 atoms): 4 to 56 s each on 8 vCPUs (AMD EPYC).", "CCSD(T) of a molecule or a capped cluster in a triple-zeta basis, with MP2 in a quadruple-zeta one, in the DFT code, 3 runs (25 to 26 atoms): 106 to 928 s each on 32 vCPUs (AMD EPYC, Intel Xeon).", "CCSD(T) of a molecule or a capped cluster in a triple-zeta basis, with MP2 in a quadruple-zeta one, in the DFT code (1 atoms): 3 s on 8 vCPUs (AMD EPYC).", "search for open lines to the bond with the learned potential PET-MAD and D3(BJ) (81 atoms): 187 s on 16 vCPUs (AMD EPYC).", "r²SCAN+rVV10 search for a direct attack in the DFT code, with the learned potential PET-MAD choosing the steps, 5 runs (81 atoms): 377 to 1,653 s each on 16 vCPUs (AMD EPYC, Intel Xeon).", "first guesses at the step's saddles with the learned potential PET-MAD and D3(BJ) (81 atoms): 121 s on 16 vCPUs (Intel Xeon).", "relaxations with a learned potential, and not DFT (81 atoms): 20 s on one shared H100.", "checks of the proposed structures with the learned potential PET-MAD and D3(BJ) (81 atoms): 15 s on 8 vCPUs (AMD EPYC).", "search for an intact product with the learned potential PET-MAD and D3(BJ) (81 atoms): 203 s on 16 vCPUs (AMD EPYC)."]}